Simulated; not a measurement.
{"formula": "Zn3P2S8", "space_group": "P-4n2", "property": "electronic permittivity and Born charges", "method": {"name": "HSE06 perturbation theory, with the ions held, on the structure from r²SCAN", "program": "dft", "known_error": "In our tests of HSE06 on 19 crystals without moments, the electronic permittivity was typically 2% from the measured one, and at worst 35% too low."}, "notes": ["Those differ slightly, which adds to the error of any difference between the runs, and can by itself fail a check.", "The indices and the reflectance, at normal incidence, hold well below the gap and above the vibrations, and the polarisability is by Clausius and Mossotti's relation. A single permittivity is a mean over directions, and the single index and the reflectance follow from the mean electronic permittivity. The principal indices are listed lowest first, and the birefringence is their spread.", "Tensors have x along a and y in the plane of a and b, and a Born tensor is that of the atom at its site's listed position, with a row for each direction of the field. An element's sites are numbered in the structure's order.", "The structure's stability wasn't tested in HSE06.", "The remaining notes are on the crystal's structure and ground state.", "The gap in r²SCAN is typically 20 to 30% too narrow, by our tests."], "caution": "Some of these results are doubtful; see the notes after them.", "values": {"electronic_permittivity": 4.94, "refractive_index": 2.22, "principal_refractive_indices": [2.213, 2.213, 2.242], "birefringence": 0.029, "reflectance_below_the_gap": 0.144, "electronic_polarisability_Å3_per_formula_unit": 37.8, "electronic_permittivity_tensor": [[4.9, 0, 0], [0, 4.9, 0], [0, 0, 5.03]], "born_charges_e": [{"site": "Zn1", "mean": 2.06, "tensor": [[2.13, -0.47, 0], [0.47, 2.13, 0], [0, 0, 1.92]]}, {"site": "Zn2", "mean": 2.1, "tensor": [[1.96, 0.46, 0], [-0.54, 2.22, 0], [0, 0, 2.11]]}, {"site": "P", "mean": 2.86, "tensor": [[2.77, -0.31, 0.11], [-0.31, 2.77, 0.11], [0.01, 0.01, 3.03]]}, {"site": "S1", "mean": -1.63, "tensor": [[-1.62, -0.05, 0.7], [-0.07, -1.7, 0], [0.76, 0.03, -1.58]]}, {"site": "S2", "mean": -1.36, "tensor": [[-1.48, 0.36, 0.51], [0.32, -1.13, -0.4], [0.57, -0.39, -1.47]]}]}, "structure": {"cell": {"a": 7.833, "c": 9.096}, "sites": [["Zn", "2a", 0, 0, 0], ["Zn", "4h", 0, 0.5, 0.0154], ["P", "4f", 0.2423, 0.2577, 0.25], ["S", "8i", 0.0235, 0.7485, 0.8622], ["S", "8i", 0.0312, 0.237, 0.3749]], "relaxed_in": "r²SCAN", "starting_structure": "a measured one from the Crystallography Open Database"}, "ground_state": {"method": "r²SCAN", "program": "dft", "energy_above_hull_meV_per_atom": 0, "magnetic_order": "none"}, "notes_on_the_results": {"notes": ["The field's k-mesh was a little too coarse. So HSE06's response is corrected by two thirds of the change that r²SCAN shows from that mesh to a converged one, since HSE06's electronic permittivity changed by about that share in our tests. Uncorrected, the mean electronic permittivity is 4.82."]}, "run_times": {"this_property": ["HSE06 single point (26 atoms, 8 k-points): 20 s on 16 vCPUs (AMD EPYC).", "HSE06 DFPT permittivity and Born charges with their ground state (26 atoms, 8 k-points): 6.8 min on 32 vCPUs (AMD EPYC).", "r²SCAN DFPT permittivity and Born charges with their ground state (26 atoms, 8 k-points): 45 s on 16 vCPUs (AMD EPYC).", "r²SCAN DFPT permittivity and Born charges with their ground state (26 atoms, 36 k-points, further k-points of its own for the field's response): 21 s on 16 vCPUs (AMD EPYC).", "Together these used 4.0 vCPU-hours."]}}